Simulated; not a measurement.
{"formula": "TlPuGe2Br8", "space_group": "P-1", "property": "magnetic ground state among collinear orders", "method": {"name": "r²SCAN+rVV10", "program": "dft", "known_error": "On compounds of Ce, Yb and the actinides in our tests, it told rightly whether a magnet has a net moment or is an antiferromagnet in 29 of 41, and gave moments to 30 of 43 that have no magnetic order."}, "notes": ["The moments are spins alone, and a site's is that within a sphere whose radius is about 0.4 of its atom's shortest bond.", "The values with spin–orbit coupling rest on a further run, with no atom moved and the spins started along c. All the others leave it out. A small change in an actinide's spin doesn't show that the coupling matters little.", "A partly filled 5f shell has several states in r²SCAN, and a calculation can end in one that is up to 0.1 eV per atom above the lowest, with another gap and another ranking of the magnetic orders.", "The moments on plutonium are the spins alone, without the orbital moment, which opposes the spin and is usually as large or larger. The real moments on plutonium, and their order, may be quite different, or they may vanish. With five 5f electrons plutonium's real moment is about 1 μB at most, and with six it is zero, so a larger spin here doesn't mean a larger real moment.", "r²SCAN puts the filled 5f levels of plutonium too high and the empty ones too low, so the real gap may be much wider than r²SCAN's, as it was by 1.5 to 2 eV in our tests of three dioxides.", "With spin–orbit coupling a gap in r²SCAN+rVV10 is usually too narrow, so it needn't be nearer the real one than the gap without."], "caution": "Some of these results are doubtful; see the notes after them.", "structure": {"cell": {"a": 6.458, "b": 7.041, "c": 9.073, "alpha": 84.11, "beta": 86.08, "gamma": 88.69}, "sites": [["Tl", "1a", 0, 0, 0], ["Pu", "1b", 0, 0, 0.5], ["Ge", "2i", 0.4789, 0.4815, 0.2484], ["Br", "2i", 0.258, 0.8361, 0.2759], ["Br", "2i", 0.2477, 0.3438, 0.4801], ["Br", "2i", 0.2693, 0.8482, 0.7227], ["Br", "2i", 0.2537, 0.3795, 0.0635]], "relaxed_in": "r²SCAN+rVV10", "starting_structure": "a calculated one from the Alexandria database"}, "values": {"magnetic_order": "ferromagnetic", "kind_of_order_is_decided_in_this_method": false, "net_moment_μB_per_formula_unit": 5.0, "magnetisation_T": 0.14, "site_moments_μB": {"Pu": 4.8}, "with_spin_orbit": {"sizes_of_spin_moments_μB": {"Pu": 4.64}, "net_spin_moment_μB_per_formula_unit": 4.86}, "without_it_on_the_same_k_points": {"sizes_of_spin_moments_μB": {"Pu": 4.8}, "net_spin_moment_μB_per_formula_unit": 5.0}, "list_of_orders": [{"order": "spins opposed in none of the Pu–Pu pairs at 6.46 Å, none at 7.04 Å and all at 9.07 Å", "energy_meV_per_magnetic_atom": -1.1}, {"order": "spins opposed in all of the Pu–Pu pairs at 6.46 Å, all at 7.04 Å and none at 9.07 Å", "energy_meV_per_magnetic_atom": -0.9}, {"order": "spins opposed in all of the Pu–Pu pairs at 6.46 Å, none at 7.04 Å and all at 9.07 Å", "energy_meV_per_magnetic_atom": -0.6}, {"order": "spins opposed in all of the Pu–Pu pairs at 6.46 Å, none at 7.04 Å and none at 9.07 Å", "energy_meV_per_magnetic_atom": -0.5}, {"order": "parallel spins", "energy_meV_per_magnetic_atom": 0}]}, "ground_state": {"method": "r²SCAN+rVV10", "program": "dft", "energy_above_hull_meV_per_atom": 72}, "notes_on_the_results": {"notes": ["By their coarse meshes of k-points, the list's energies can be several meV off.", "The magnetic order is undecided, since the lowest states are too close to rank with confidence. One of them has opposed spins and no net moment, and the values are for another.", "This is the lowest state found from 12 collinear starts. The list's distances and energies, per Pu, are from rougher runs with fewer k-points, on the structure relaxed from parallel spins. With the full k-points, and relaxed only where that promised a gain, the best other state lies within 0.1 meV per Pu of it. The list leaves out further states, from 0.0 up."]}}